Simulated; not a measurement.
{"series": "Capture at the levels of Sn_In–v_Ga in crystalline InGaZnO₄, with Ga and Zn ordered in rows", "what_changes": "the charge", "about": "These values are gathered from the members' own records, and the series may have further members that aren't given here. A pair of members is compared in the methods that have both. The methods disagree on it if two put it in opposite orders, each by more than any stated margin, and it's otherwise too close to tell if one is within that margin. Signs are counted likewise. A percentage is null where the mean size is within the margin. Agreement between methods doesn't show that they're right.", "quantities": [{"quantity": "the level above the valence band, in eV", "methods_and_checks": ["DFT, in supercells of 120 to 224 sites, with the screened hybrid HSE06, r²SCAN with 1/ε∞ of exact exchange (DD-r²SCAN), the middle-range hybrid HISS and plain r²SCAN. Each has its own band edges and its own curves, along the line between the two charges' minima. A small v is a vacancy. HSE06's levels passed their lab check, missing 55 measured ones, mostly in Si, Ge and GaN, by 0.13 eV on average (10% of the gap), while HISS's and r²SCAN's failed it. HSE06's differences within a host missed by 0.14 eV, nearly their own mean size, its only three in oxides were about 0.4 eV too shallow, and no gate oxide or silicon nitride was checked."], "members": [{"member": "(0/-1)", "note": "It lies on site 2 of In's 2 kinds (6 O at a mean 2.19 Å in the crystal). 0 is never the stable charge. Its own record has further notes.", "HSE06": 1.04, "DD-r²SCAN": 1.7, "HISS": 1.6, "r²SCAN": 0.38}, {"member": "(-1/-2)", "note": "It lies on site 2 of In's 2 kinds (6 O at a mean 2.19 Å in the crystal). Its own record has further notes.", "HSE06": 1.35, "DD-r²SCAN": 2.03, "HISS": 1.93, "r²SCAN": 0.7}], "agreement": {"margin": 0.03, "all methods": {"on_each_member's_sign": {"disagree": 0}, "on_each_pair's_order": {"disagree": 0}}, "DD-r²SCAN against HSE06": {"on_each_member's_sign": {"disagree": 0}, "on_each_pair's_order": {"disagree": 0}, "mean_difference": 0.67, "mean_absolute_difference_as_percent_of_the_mean_size": 56.1, "mean_absolute_difference_in_changes_between_members_as_percent_of_their_mean_size": 6.5}, "HISS against HSE06": {"on_each_member's_sign": {"disagree": 0}, "on_each_pair's_order": {"disagree": 0}, "mean_difference": 0.57, "mean_absolute_difference_as_percent_of_the_mean_size": 47.7, "mean_absolute_difference_in_changes_between_members_as_percent_of_their_mean_size": 6.5}, "r²SCAN against HSE06": {"on_each_member's_sign": {"disagree": 0}, "on_each_pair's_order": {"disagree": 0}, "mean_difference": -0.655, "mean_absolute_difference_as_percent_of_the_mean_size": 54.8, "mean_absolute_difference_in_changes_between_members_as_percent_of_their_mean_size": 3.2}}}, {"quantity": "the mean of the two charges' relaxation energies, in eV", "methods_and_checks": ["DFT, in supercells of 120 to 224 sites, with the screened hybrid HSE06, r²SCAN with 1/ε∞ of exact exchange (DD-r²SCAN), the middle-range hybrid HISS and plain r²SCAN. Each has its own band edges and its own curves, along the line between the two charges' minima. A small v is a vacancy. These missed their lab check: 20 in HSE06, mostly in GaN, were too large by 0.17 eV on average (53% of their mean), as an offset and not a factor, though changes within a host were good to 28%."], "members": [{"member": "(0/-1)", "note": "It lies on site 2 of In's 2 kinds (6 O at a mean 2.19 Å in the crystal). 0 is never the stable charge. Its own record has further notes.", "HSE06": 0.95, "DD-r²SCAN": 1.18, "HISS": 1.29, "r²SCAN": 0.37}, {"member": "(-1/-2)", "note": "It lies on site 2 of In's 2 kinds (6 O at a mean 2.19 Å in the crystal). Its own record has further notes.", "HSE06": 1.04, "DD-r²SCAN": 1.26, "HISS": 1.37, "r²SCAN": 0.43}], "agreement": {"margin": 0.03, "all methods": {"on_each_member's_sign": {"disagree": 0}, "on_each_pair's_order": {"disagree": 0}}, "DD-r²SCAN against HSE06": {"on_each_member's_sign": {"disagree": 0}, "on_each_pair's_order": {"disagree": 0}, "mean_difference": 0.225, "mean_absolute_difference_as_percent_of_the_mean_size": 22.6, "mean_absolute_difference_in_changes_between_members_as_percent_of_their_mean_size": 11.1}, "HISS against HSE06": {"on_each_member's_sign": {"disagree": 0}, "on_each_pair's_order": {"disagree": 0}, "mean_difference": 0.335, "mean_absolute_difference_as_percent_of_the_mean_size": 33.7, "mean_absolute_difference_in_changes_between_members_as_percent_of_their_mean_size": 11.1}, "r²SCAN against HSE06": {"on_each_member's_sign": {"disagree": 0}, "on_each_pair's_order": {"disagree": 0}, "mean_difference": -0.595, "mean_absolute_difference_as_percent_of_the_mean_size": 59.8, "mean_absolute_difference_in_changes_between_members_as_percent_of_their_mean_size": 33.3}}}, {"quantity": "the classical barrier to capturing an electron, in eV, where the level is in the gap and the curves give one under 2.5", "methods_and_checks": ["DFT, in supercells of 120 to 224 sites, with the screened hybrid HSE06, r²SCAN with 1/ε∞ of exact exchange (DD-r²SCAN), the middle-range hybrid HISS and plain r²SCAN. Each has its own band edges and its own curves, along the line between the two charges' minima. A small v is a vacancy. These missed their lab check: half of 16 in HSE06 were 0.12 to 2.3 eV where the measured activation energy is under 0.09, so a high one doesn't show that the real capture is slow."], "members": [{"member": "(0/-1)", "note": "It lies on site 2 of In's 2 kinds (6 O at a mean 2.19 Å in the crystal). 0 is never the stable charge. Its own record has further notes. HSE06's and DD-r²SCAN's rest on an extended curve."}, {"member": "(-1/-2)", "note": "It lies on site 2 of In's 2 kinds (6 O at a mean 2.19 Å in the crystal). Its own record has further notes.", "HSE06": 0.03, "DD-r²SCAN": 0.08, "HISS": 0.06}]}, {"quantity": "the classical barrier to capturing a hole, in eV, where the level is in the gap and the curves give one under 2.5", "methods_and_checks": ["DFT, in supercells of 120 to 224 sites, with the screened hybrid HSE06, r²SCAN with 1/ε∞ of exact exchange (DD-r²SCAN), the middle-range hybrid HISS and plain r²SCAN. Each has its own band edges and its own curves, along the line between the two charges' minima. A small v is a vacancy. These missed their lab check: half of 16 in HSE06 were 0.12 to 2.3 eV where the measured activation energy is under 0.09, so a high one doesn't show that the real capture is slow."], "members": [{"member": "(0/-1)", "note": "It lies on site 2 of In's 2 kinds (6 O at a mean 2.19 Å in the crystal). 0 is never the stable charge. Its own record has further notes. HSE06's, HISS's and r²SCAN's rest on an extended curve.", "HSE06": 0.01, "HISS": 0.06, "r²SCAN": 0.0}, {"member": "(-1/-2)", "note": "It lies on site 2 of In's 2 kinds (6 O at a mean 2.19 Å in the crystal). Its own record has further notes. HSE06's, DD-r²SCAN's, HISS's and r²SCAN's rest on an extended curve.", "HSE06": 0.05, "r²SCAN": 0.06}]}]}